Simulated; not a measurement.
{"formula": "BaCu8As4", "space_group": "I4/m", "property": "electric field gradients and quadrupole couplings", "method": {"name": "r²SCAN", "program": "dft", "known_error": "In our tests on 74 crystals, 83 quadrupole couplings of various elements lay typically 10% from the measured ones, and within 25% four times in five, though small ones can be far off."}, "notes": ["The gradients are for atoms at rest. Vzz is the tensor's principal value of largest size. A coupling is the size of eQVzz/h, for the isotope's tabulated quadrupole moment Q (Stone, IAEA, INDC(NDS)-0833, 2021). A site's number counts its element's sites in the structure's order."], "caution": "Some of these results are doubtful; see the notes after them.", "structure": {"cell": {"a": 10.443, "c": 3.928}, "sites": [["Ba", "2a", 0, 0, 0], ["Cu", "8h", 0.0159, 0.3746, 0], ["Cu", "8h", 0.2156, 0.6693, 0], ["As", "8h", 0.241, 0.427, 0]], "relaxed_in": "r²SCAN", "starting_structure": "a measured one from the Crystallography Open Database"}, "values": {"sites": {"Ba": {"Vzz_1e21_V_per_m2": 4.82, "asymmetry": 0.0, "isotope": "137Ba", "quadrupole_coupling_size_MHz": 27.5, "highest_NQR_line_MHz": 13.8}, "Cu1": {"Vzz_1e21_V_per_m2": 2.48, "asymmetry": 0.51, "Vzz_axis": "at right angles to c (towards a neighbouring Cu)", "isotope": "63Cu", "quadrupole_coupling_size_MHz": 13.2, "highest_NQR_line_MHz": 6.87}, "Cu2": {"Vzz_1e21_V_per_m2": -1.15, "asymmetry": 0.56, "Vzz_axis": "at right angles to c (towards a neighbouring As)", "isotope": "63Cu", "quadrupole_coupling_size_MHz": 6.14, "highest_NQR_line_MHz": 3.23}, "As": {"Vzz_1e21_V_per_m2": -3.88, "asymmetry": 0.37, "isotope": "75As", "quadrupole_coupling_size_MHz": 29.1, "highest_NQR_line_MHz": 14.9}}}, "ground_state": {"method": "r²SCAN", "program": "dft", "energy_above_hull_meV_per_atom": 0, "magnetic_order": "none"}, "notes_on_the_results": {"notes": ["By Löwdin's projections, Cu1's d orbitals hold 9.76 electrons, and dxy + dx²−y² − (dxz + dyz)/2 − dz² is −0.05, with z along the axis of Vzz; Cu2's d orbitals hold 9.76 electrons, and dxy + dx²−y² − (dxz + dyz)/2 − dz² is +0.04, with z along the axis of Vzz. These counts move charge from anions to cations, so they compare only between sites with like neighbours, and to about 0.03 electron. A positive imbalance makes Vzz more positive, but uneven p orbitals, which aren't counted, often outweigh it.", "At Ba and As, a coarser mesh of k-points may change the gradient by up to a quarter, or by 0.04 × 10²¹ V/m² where it is small."]}, "run_times": {"this_property": ["r²SCAN single point with electric field gradients, 2 runs (13 atoms): 15 s (648 k-points) and 22 s (1,029 k-points) on 16 vCPUs (AMD EPYC).", "r²SCAN single point (13 atoms, 648 k-points): 19 s on 16 vCPUs (AMD EPYC).", "Together these used 15 vCPU-minutes."]}}